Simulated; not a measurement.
{"material": "amorphous Hf₈₃Al₁₂Zr₅ oxide", "family": "amorphous high-κ oxides", "design": {"base": "Hf", "second": "Al", "second_percent": 12, "third": "Zr", "third_percent": 5, "fourth": null, "fourth_percent": 0, "nitrogen": 0}, "nominal_atomic_percent": {"Al": 4.08, "Hf": 28.23, "O": 65.99, "Zr": 1.7}, "method": "One cell of this glass, which learned potentials quenched from the melt and DFT then relaxed. One cell's values scatter about the glass's. Springs kept the hot anions from pairing. So fast a quench leaves more disorder than a real glass has, and the composition may really crystallise or unmix. VASP then calculated the cells in r²SCAN+rVV10 at one k-point, without spin. A cell counts as relaxed if no force is over 0.15 eV/Å. A learned potential proposes how the ions follow a strain or a field, and directions in which it slides are pinned. That can leave one cell's modulus a fifth too high. The moduli are Voigt's averages, an upper bound. Neighbours are counted within 1.32 times the cation's usual distance to its three nearest anions, and their means are over the cations. The mean bond length averages each kind of bond's median. The formation energy is from the elements' crystals and molecules, whose runs had their own cutoff and k-meshes, with no correction. The electrons' responses are plain r²SCAN's. The spectrum is of independent electrons on a finer mesh, with the empty bands raised by HSE06's shift. Tauc's line is fitted where α is 30,000 to 200,000 per cm, and no gap is given where it ends well below the cells' lowest transitions. The index is at 633 nm, from ε∞ in a finite field, with that spectrum's dispersion.", "check_against_measurements": {"summary": "Against measurements on dense films and bulk glasses of oxides and oxynitrides, this method's mean error, and its root-mean-square error in a change, were: density 1% low and 5% (45 cases); Young's modulus 18% low and 21% (29 cases); index 1% high and 3% (34 cases); dielectric constant κ 3% low and 37% (76 cases); Tauc gap 13% low and 23% (31 cases, and 1 with no value). Over amorphous materials of all sorts, they were 1% high and 2% for 50 bond lengths, and 1% high and 13% for 53 coordination numbers. No formation energy or thermal conductivity was compared.", "properties": {"density": {"bar": "met", "least_change_taken_as_resolved": "12%"}, "Young's modulus": {"bar": "missed, with an error in a change of 21% (23% among films), against a bar of 11% and 64% for predicting no change", "least_change_taken_as_resolved": "26%"}, "refractive index": {"bar": "missed, with an error in a change of 4.1% among films, against a bar of 3.5% and 19% for predicting no change", "least_change_taken_as_resolved": "7%"}, "dielectric constant κ": {"bar": "missed, with an error in a change of 37% (45% among films), against a bar of 15% and 90% for predicting no change", "least_change_taken_as_resolved": "57%"}, "Tauc gap": {"bar": "missed, with an error in a change of 23%, against a bar of 9% and 39% for predicting no change", "least_change_taken_as_resolved": "26%"}, "mean bond length": {"bar": "missed, with an error in a change of 2.7% among films, against a bar of 2% and 22% for predicting no change", "least_change_taken_as_resolved": "4%"}, "mean coordination number": {"bar": "missed, with an error in a change of 13% (15% among films), against a bar of 10% and 69% for predicting no change", "least_change_taken_as_resolved": "17%"}}}, "atoms_in_the_cell": {"Al": 4, "Hf": 28, "O": 66, "Zr": 2}, "density_g_per_cm3": 8.586, "youngs_modulus_gpa": 144.119, "mean_coordination": 6.147, "mean_bond_length_angstrom": 2.067, "formation_energy_ev_per_atom": -3.66, "static_dielectric_constant": 21.066, "refractive_index": 2.053, "tauc_gap_ev": 5.686, "bulk_modulus_gpa": 125.126, "shear_modulus_gpa": 55.09, "electronic_dielectric_constant": 4.097, "hse06_gap_between_levels_at_gamma_ev": 5.54, "failures": [], "structure_from_the_learned_potential": {"cubic_cell_side_angstrom": 10.73, "positions_angstrom": {"Al": [[10.385, 9.984, 5.917], [2.062, 5.12, 2.538], [4.319, 0.662, 7.192], [4.211, 4.06, 7.611]], "Hf": [[5.23, 0.059, 4.295], [10.358, 10.723, 10.443], [4.445, 7.44, 3.814], [6.83, 6.967, 1.611], [8.254, 2.512, 10.714], [2.357, 9.253, 5.404], [1.802, 7.47, 0.234], [6.309, 4.805, 9.752], [8.005, 7.682, 4.924], [1.393, 10.234, 2.333], [7.955, 0.803, 6.506], [8.007, 2.579, 3.805], [10.083, 5.015, 0.787], [8.778, 7.428, 9.476], [2.859, 2.363, 4.822], [7.173, 10.175, 9.687], [5.378, 3.383, 2.261], [9.718, 4.362, 5.84], [8.022, 10.352, 2.302], [0.245, 2.404, 2.683], [4.378, 1.872, 9.797], [0.721, 5.74, 8.048], [2.505, 4.036, 10.584], [6.182, 5.228, 5.603], [2.653, 5.467, 5.447], [2.156, 9.406, 8.703], [10.103, 7.63, 2.545], [0.6, 2.054, 8.038]], "O": [[1.299, 3.719, 1.506], [9.983, 9.571, 1.756], [3.64, 9.422, 3.74], [1.795, 2.333, 6.485], [6.326, 2.785, 10.059], [5.462, 0.257, 10.445], [10.014, 0.866, 6.627], [0.429, 5.845, 2.363], [9.384, 3.27, 1.521], [4.139, 3.945, 5.732], [0.542, 1.006, 1.232], [4.618, 2.294, 7.783], [6.934, 7.044, 6.551], [2.462, 7.39, 4.825], [9.89, 3.423, 4.112], [9.915, 7.495, 4.464], [9.287, 1.104, 3.077], [1.87, 3.999, 4.046], [7.179, 0.799, 4.452], [5.82, 10.678, 6.569], [8.123, 2.768, 5.909], [0.816, 0.2, 8.78], [8.643, 9.53, 5.857], [3.582, 0.188, 8.705], [7.041, 6.643, 10.2], [3.466, 8.479, 10.309], [3.486, 0.455, 5.634], [1.552, 7.382, 8.891], [6.564, 8.719, 8.548], [3.112, 10.633, 1.425], [10.385, 3.837, 7.665], [4.255, 4.262, 9.477], [10.266, 7.082, 0.078], [4.591, 6.542, 5.778], [8.244, 5.509, 5.318], [2.25, 2.479, 9.355], [7.603, 0.935, 8.435], [3.91, 2.824, 0.886], [1.698, 1.314, 3.523], [5.941, 5.029, 1.137], [2.687, 5.099, 7.506], [6.377, 6.55, 3.777], [8.695, 6.175, 1.843], [3.544, 8.863, 7.107], [9.918, 1.931, 9.708], [7.086, 8.898, 0.667], [5.921, 4.774, 7.644], [6.402, 3.894, 3.978], [4.92, 7.722, 1.876], [2.728, 5.787, 0.918], [0.685, 9.881, 4.41], [3.589, 5.596, 3.398], [9.601, 6.552, 7.982], [6.989, 2.33, 1.933], [0.64, 5.566, 5.971], [4.541, 1.942, 3.659], [1.43, 8.176, 2.148], [9.123, 9.374, 9.404], [8.416, 4.475, 10.14], [0.74, 4.891, 9.931], [8.009, 8.426, 2.984], [8.342, 0.477, 0.452], [0.96, 9.251, 6.889], [5.937, 10.398, 2.463], [1.164, 9.414, 10.611], [5.878, 8.81, 4.865]], "Zr": [[5.538, 8.427, 6.875], [4.627, 9.558, 0.964]]}}, "structure_relaxed_by_dft": {"cubic_cell_side_angstrom": 10.705, "positions_angstrom": {"Al": [[10.35, 9.946, 5.9], [2.069, 5.108, 2.512], [4.309, 0.65, 7.189], [4.199, 4.047, 7.595]], "Hf": [[5.223, 0.062, 4.271], [10.346, 10.697, 10.433], [4.428, 7.433, 3.815], [6.813, 6.94, 1.602], [8.226, 2.495, 10.679], [2.348, 9.254, 5.396], [1.718, 7.394, 0.24], [6.277, 4.784, 9.733], [7.989, 7.642, 4.9], [1.431, 10.222, 2.306], [7.935, 0.799, 6.501], [8.003, 2.579, 3.797], [9.994, 5.021, 0.746], [8.668, 7.459, 9.343], [2.856, 2.355, 4.812], [7.174, 10.171, 9.665], [5.371, 3.36, 2.256], [9.681, 4.347, 5.851], [8.011, 10.337, 2.298], [0.264, 2.414, 2.683], [4.352, 1.859, 9.794], [0.715, 5.733, 8.016], [2.502, 4.038, 10.57], [6.159, 5.207, 5.583], [2.644, 5.459, 5.429], [2.155, 9.368, 8.707], [10.072, 7.626, 2.518], [0.598, 2.036, 8.041]], "O": [[1.323, 3.702, 1.504], [9.945, 9.564, 1.747], [3.612, 9.414, 3.711], [1.786, 2.323, 6.467], [6.291, 2.772, 10.06], [5.45, 0.238, 10.403], [9.985, 0.848, 6.629], [0.463, 5.871, 2.246], [9.372, 3.254, 1.508], [4.134, 3.936, 5.719], [0.553, 1.017, 1.24], [4.589, 2.286, 7.773], [6.915, 7.019, 6.528], [2.461, 7.384, 4.823], [9.873, 3.441, 4.103], [9.898, 7.452, 4.441], [9.268, 1.106, 3.08], [1.862, 3.982, 4.017], [7.157, 0.8, 4.457], [5.824, 10.639, 6.601], [8.126, 2.761, 5.908], [0.836, 0.192, 8.782], [8.61, 9.497, 5.844], [3.571, 0.183, 8.702], [7.018, 6.607, 10.193], [3.433, 8.415, 10.301], [3.494, 0.456, 5.622], [1.521, 7.377, 8.867], [6.695, 8.645, 8.517], [3.133, 10.64, 1.376], [10.384, 3.842, 7.683], [4.245, 4.251, 9.457], [10.123, 7.1, 0.048], [4.576, 6.531, 5.778], [8.214, 5.482, 5.298], [2.228, 2.493, 9.328], [7.587, 0.98, 8.437], [3.899, 2.819, 0.891], [1.702, 1.295, 3.526], [5.93, 5.01, 1.152], [2.684, 5.093, 7.493], [6.357, 6.535, 3.784], [8.666, 6.133, 1.884], [3.545, 8.858, 7.093], [9.906, 1.928, 9.689], [7.06, 8.877, 0.647], [5.909, 4.757, 7.631], [6.387, 3.874, 3.967], [4.921, 7.696, 1.883], [2.782, 5.781, 0.92], [0.673, 9.848, 4.401], [3.583, 5.579, 3.402], [9.567, 6.533, 7.914], [6.985, 2.305, 1.931], [0.641, 5.539, 5.943], [4.535, 1.937, 3.651], [1.423, 8.165, 2.149], [9.122, 9.388, 9.375], [8.391, 4.45, 10.094], [0.764, 4.981, 9.945], [7.985, 8.402, 2.969], [8.32, 0.478, 0.449], [0.954, 9.235, 6.88], [5.924, 10.361, 2.455], [1.163, 9.374, 10.623], [5.84, 8.793, 4.866]], "Zr": [[5.538, 8.408, 6.875], [4.619, 9.503, 0.934]]}}, "run_times": ["melt and quench on the learned potential PET-MAD-S 1.6 (with VASP's single points, to correct its pressure), 6 runs (100 atoms): 5,924 to 9,275 s each on 4 vCPUs (AMD EPYC).", "r²SCAN+rVV10 relaxation in VASP, 6 runs (100 atoms): 446 to 1,217 s each on 16 vCPUs (AMD EPYC).", "r²SCAN response to a field in VASP, 4 runs (100 atoms): 1,337 to 2,215 s each on 16 vCPUs (AMD EPYC).", "r²SCAN+rVV10 force constants in VASP, 4 runs (100 atoms): 475 to 715 s each on 16 vCPUs (AMD EPYC, Intel Xeon).", "r²SCAN+rVV10 elastic constants in VASP, 6 runs (100 atoms): 995 to 2,083 s each on 16 vCPUs (AMD EPYC).", "HSE06 levels in VASP, 4 runs (100 atoms): 259 to 442 s each on 16 vCPUs (AMD EPYC, Intel Xeon).", "r²SCAN optical spectrum in VASP, 4 runs (100 atoms): 622 to 875 s each on 16 vCPUs (AMD EPYC, Intel Xeon)."]}